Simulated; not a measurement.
{"formula": "Mg(OH)2", "space_group": "P-3m1", "property": "relaxed structure and ground state", "method": {"name": "PBE", "program": "dft", "in_general": "The crystal is relaxed with density functional theory in a plane-wave PAW code, using PBE, a GGA functional, with spin. DFT starts from a learned potential's guess (PET-MAD or PET-OMat) where that lies near the starting structure, and from the starting structure too where the guess goes far. A few collinear magnetic orders are tried wherever a moment survives, and the relaxation keeps the starting symmetry unless such an order lowers it. All this is at 0 K, for perfectly ordered crystals, without zero-point energy, spin–orbit coupling, a Hubbard U or long-range dispersion forces."}, "values": {"volume_Å3_per_atom": 8.52, "density_g_per_cm3": 2.27, "formation_energy_eV_per_atom": -1.723, "band_gap_eV": 4.15, "least_direct_gap_eV": 4.15, "magnetic_order": "none"}, "structure": {"cell": {"a": 3.191, "c": 4.832}, "sites": [["Mg", "1a", 0, 0, 0], ["O", "2d", "1/3", "2/3", 0.2153], ["H", "2d", "1/3", "2/3", 0.4157]], "relaxed_in": "PBE", "starting_structure": "a measured one from the Crystallography Open Database", "before_relaxation": {"space_group": "P-3m1", "cell": {"a": 3.142, "c": 4.766}, "sites": [["Mg", "1a", 0, 0, 0], ["O", "2d", "1/3", "2/3", 0.2216], ["H", "2d", "1/3", "2/3", 0.4303]]}}, "measured": ["Measured at an unlisted temperature: a = 3.142 Å and c = 4.766 Å (Neues Jahrbuch für Mineralogie. Monatshefte, page 137, 1967; COD 1000054). The relaxed volume is 4.6% larger. In the measured cell, the relaxed fractional coordinates put every atom within 0.07 Å of its measured place."], "notes_on_the_results": {"notes": ["Relaxed Mg(OH)₂: space group P-3m1, 5 atoms in the primitive cell, 8.52 Å³ per atom, 2.27 g/cm³", "Neighbours: Mg has 6 O at 2.12 Å [MgO₆ octahedron, angles 82 to 98°]. O has 1 H at 0.97 Å and 3 Mg at 2.12 Å. H has 1 O at 0.97 Å, and faces 3 O at 2.56 Å (O–H···O 134°). The shortest Mg–Mg distance is 3.19 Å.", "The strongest bonds, judged by their lengths, form layers, and the shortest contact between those is H–H at 2.01 Å. Between atoms other than H it is O–O at 3.31 Å.", "Formation energy: −1.723 eV per atom, from hcp Mg (space group P6_3/mmc), O₂ molecules and H₂ molecules.", "Magnetism: no moments survive from a start with parallel spins.", "Band gap (PBE): 4.15 eV, direct, at Γ."]}, "run_times": {"this_calculation": ["PBE single point (5 atoms, 245 k-points, spin-polarised): 4 s on 4 vCPUs (AMD EPYC).", "PBE relaxation, 2 runs (5 atoms): 3 s (245 k-points, 9 steps) and 11 s (972 k-points, 2 steps) on 4 vCPUs.", "PBE single point with band energies, 2 runs (5 atoms, 240 k-points): 3 s (bands at 4 k-points) and 4 s (bands at 192 k-points) on 4 vCPUs (Intel Xeon).", "Together these used 1.7 vCPU-minutes."]}}